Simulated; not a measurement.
{"material": "amorphous SiO₂/largely crystalline HfO₂ with an oxide layer of 50% Be and 50% Mg, at 10.9×10¹⁴ cations/cm²", "family": "thinner and thicker dipole layers between amorphous silica and largely crystalline hafnia", "design": {"dopant": "Be", "codopant": "Mg", "share": 50, "cations": 12}, "added_cations_1e14_per_cm2": {"Be": 5.44, "Mg": 5.44}, "method": "Learned potentials made this structure. NEP89 quenched the two films, and PET-MAD relaxed them, and then, with every mass set to 25 u, melted the middle of the stack at 5000 K, held it at 3200 K for 4.5 ps, cooled it to 1400 K in 9 ps and then to 100 K, and relaxed it. r²SCAN at 500 eV (PAW, Γ point, dipole correction) then relaxed it for up to 12 steps, towards 0.12 eV/Å. Atoms tagged 0 stayed where the potentials put them, and those tagged 2 moved as one body. The undoped stacks' and crystalline oxides' values were calculated beforehand in the DFT code, with the same PAW files. A threshold shift is the vacuum step of a blank, which is the same stack with a layer of HfO₂, less this stack's. The blank's layer has as many cations as this one. What HSE06 adds to the blank is taken from a blank with eight. No cell was tested for whether bonds still join the silica to the hafnia.", "check_against_measurements": "At this dose the method failed its check. With La, Al and Y, mean shifts from the blank were 0.37 V off, where predicting no shift gives 0.29, though the three came out in the measured order. From the stack with no layer, which wasn't the check's zero, they were 0.20 V off. The measured values were interpolated or scaled from other doses, and the other elements and quantities are unchecked at this one. No measured shift was compared for Be. Measured with Mg alone, in other stacks: −0.2 V (Ritzenthaler et al., ICICDT 2015) and −0.5 V (Sato et al., VLSI Symposium 2008), both at unknown doses.", "limits": "There is no silicon channel, gate metal or fixed charge, and the layer was put at the interface by hand. The potentials have no explicit long-range electrostatics. PET-MAD's energies favour large dipoles more than r²SCAN's do, so it probably exaggerates differences between layers. The slab's free faces can set its gap. The melt's height is fixed by an assumed volume for each oxide, which the added thickness mostly repeats.", "note": "This is one small glass. Its step scatters from glass to glass by 0.6 to 1.2 V, depending on the layer, so only the mean of many is a prediction. A state's shares are as the DFT code divides it among the atoms, and another division would give other shares.", "zero_of_the_shifts": "The blank only adds HfO₂ to HfO₂, which should shift nothing, yet its vacuum step lies 0.41 ± 0.05 V from that of the stack with no layer, for an unknown cause. So the zero of these shifts is unsure by about that much, and those from the blank were mostly more negative than the measured ones. This layer's mean shift is negative from the blank and positive from the stack with no layer, so the calculation doesn't show which way it moves a threshold.", "threshold_shift_of_all_cells_V": {"mean": -0.399, "standard_error": 0.084, "cells": 128, "mean_from_the_stack_with_no_layer": 0.011}, "r2SCAN": {"vacuum_step_hafnia_less_silica_eV": -1.321, "slab_gap_eV": 4.005, "highest_filled_state_shares": {"O": 0.94, "Si": 0.0, "Hf": 0.04, "Mg": 0.01, "Be": 0.01}, "lowest_empty_state_shares": {"O": 0.39, "Si": 0.0, "Hf": 0.6, "Mg": 0.01, "Be": 0.0}, "threshold_shift_V": -0.406, "largest_force_left_eV_per_angstrom": 1.122, "dopants": {"Be": {"effective_coordination_number": 3.54, "oxygen_bond_angstrom": 1.617, "share_of_its_oxygens_on_Si": 0.5, "share_of_its_oxygens_on_Hf": 0.44}, "Mg": {"effective_coordination_number": 4.35, "oxygen_bond_angstrom": 2.024, "share_of_its_oxygens_on_Si": 0.32, "share_of_its_oxygens_on_Hf": 0.68}}, "Si_O_Si_bridges": 42, "oxygens_on_one_Si": 12, "O_O_bonds": 0}, "structure_from_the_learned_potentials": {"cell_angstrom": [10.5, 10.5, 28.0], "elements": "O O O Si O Si Si Si Si O O O Si O O Si O O Si O Si O O Si O Si O Si O Si O O O O O Si O O Si O Si O O O O O O Si O O O O O O O Si O Si Si Si Si O Si O O O O O Si O O O O Hf O Hf Hf O O O O O O O O O Hf Hf O O O Hf O Hf O O O O Hf O Hf O O O Hf O Hf Hf O O O O Hf Hf Hf O Hf Hf O Hf O O O Hf Hf Hf O O O Hf O Hf O O O O O O O O Hf O O O O O O O Mg O O Be O Mg O Be O Mg O Be Mg Be O Be O Be Mg Mg", "tags": "101001111001011111000011000010001111110101010010000100011110101101010100221221221222211121211122222122112111212212211112111122121221112121111222111111111111111111111111", "positions_angstrom": [[2.551, 5.543, 10.263], [8.64, 5.703, 7.362], [1.743, 9.82, 9.134], [5.654, 4.928, 6.552], [6.681, 10.021, 8.662], [5.426, 0.473, 8.653], [0.459, 4.149, 11.63], [2.065, 6.57, 11.503], [1.579, 4.845, 9.098], [6.353, 4.644, 7.999], [8.553, 8.902, 7.244], [1.287, 2.837, 12.011], [1.719, 0.686, 8.343], [9.54, 4.107, 12.407], [6.244, 5.873, 10.693], [9.518, 0.229, 11.042], [4.275, 9.863, 8.27], [0.619, 0.387, 11.364], [2.967, 1.622, 5.774], [2.766, 3.223, 5.463], [8.082, 9.222, 8.741], [2.188, 3.916, 7.832], [7.79, 7.77, 9.437], [1.671, 1.584, 11.05], [8.873, 7.211, 5.215], [7.969, 4.474, 8.209], [9.904, 9.843, 5.203], [2.728, 4.519, 6.416], [7.119, 3.683, 12.126], [0.227, 0.651, 5.744], [0.451, 7.987, 6.584], [4.494, 1.259, 5.28], [8.467, 2.234, 13.933], [9.135, 10.179, 9.558], [7.932, 4.176, 9.793], [3.868, 8.33, 8.702], [1.534, 1.869, 9.467], [6.038, 8.353, 11.221], [8.563, 2.838, 5.821], [5.371, 1.017, 10.21], [8.208, 5.837, 5.791], [3.375, 8.372, 10.269], [2.876, 1.287, 7.368], [5.023, 2.279, 12.926], [8.455, 3.114, 7.435], [5.592, 3.574, 5.687], [1.112, 7.794, 11.093], [9.53, 8.482, 6.03], [0.432, 0.506, 7.359], [6.58, 5.996, 5.744], [1.726, 0.815, 5.082], [0.142, 9.844, 14.182], [4.114, 5.325, 6.678], [0.811, 6.047, 8.371], [7.326, 1.817, 5.406], [6.322, 7.347, 10.014], [6.364, 2.747, 17.329], [4.716, 2.058, 11.334], [0.443, 9.235, 15.643], [1.43, 6.865, 7.119], [8.461, 2.844, 12.456], [1.761, 5.754, 5.968], [6.555, 4.301, 10.728], [0.39, 4.202, 10.019], [8.563, 4.352, 5.135], [1.729, 8.231, 15.482], [5.712, 1.647, 7.519], [5.235, 7.434, 8.788], [5.797, 2.002, 5.948], [7.706, 9.827, 14.327], [2.737, 7.598, 7.749], [9.898, 2.016, 5.44], [8.065, 2.863, 21.105], [9.539, 9.862, 22.49], [5.144, 3.475, 10.577], [9.54, 2.862, 22.49], [1.701, 8.112, 21.386], [3.821, 10.035, 16.247], [0.334, 4.61, 22.857], [2.814, 6.362, 21.102], [6.691, 8.099, 19.269], [5.535, 6.364, 20.908], [8.393, 1.114, 22.918], [3.142, 4.612, 22.916], [8.063, 6.366, 21.106], [4.155, 1.094, 18.478], [5.139, 2.889, 18.898], [5.299, 2.777, 14.888], [0.334, 8.113, 22.86], [6.262, 1.122, 15.225], [5.534, 9.863, 20.909], [5.35, 9.806, 18.812], [8.989, 3.239, 17.485], [7.968, 7.89, 17.566], [0.288, 2.862, 20.902], [5.582, 1.112, 22.865], [2.816, 2.863, 21.101], [8.394, 8.115, 22.918], [4.288, 2.861, 22.492], [6.58, 1.108, 19.336], [6.952, 1.114, 21.393], [3.141, 1.113, 22.915], [6.194, 6.327, 17.371], [7.014, 7.809, 15.506], [6.953, 4.613, 21.392], [9.465, 8.58, 16.131], [4.985, 6.418, 18.93], [2.589, 1.061, 17.142], [0.285, 9.861, 20.903], [6.69, 4.515, 19.244], [0.286, 6.363, 20.903], [8.395, 4.615, 22.917], [7.894, 1.259, 17.659], [6.95, 8.114, 21.395], [1.704, 4.611, 21.386], [4.203, 8.188, 18.57], [0.33, 6.571, 18.715], [1.978, 4.507, 16.043], [0.315, 4.409, 14.969], [4.285, 9.862, 22.493], [1.482, 8.058, 19.307], [8.848, 6.022, 17.632], [4.111, 4.592, 18.614], [5.748, 9.547, 15.18], [1.702, 1.113, 21.386], [9.539, 6.363, 22.489], [9.44, 1.027, 18.845], [5.583, 4.612, 22.862], [1.421, 5.968, 17.14], [4.286, 6.361, 22.492], [5.538, 2.862, 20.908], [7.423, 4.593, 17.343], [8.884, 1.019, 16.002], [3.224, 1.363, 11.38], [3.141, 8.112, 22.914], [0.991, 10.265, 16.848], [0.334, 1.113, 22.857], [6.398, 4.462, 15.414], [8.967, 9.609, 12.04], [9.497, 8.256, 18.732], [0.178, 2.715, 18.767], [2.813, 9.863, 21.102], [8.062, 9.864, 21.105], [5.582, 8.112, 22.867], [3.17, 6.994, 12.658], [9.237, 7.589, 13.722], [3.422, 5.35, 14.916], [1.588, 1.233, 19.084], [7.065, 9.363, 12.503], [1.033, 5.52, 12.331], [5.233, 9.628, 13.321], [1.851, 8.795, 10.213], [6.779, 9.863, 17.327], [5.596, 6.315, 15.488], [1.161, 2.668, 16.904], [8.403, 8.388, 14.861], [3.586, 2.588, 15.962], [0.244, 9.833, 18.892], [8.823, 1.701, 11.34], [9.809, 8.975, 13.225], [4.287, 8.559, 12.014], [7.963, 0.853, 14.752], [4.282, 7.769, 15.092], [3.156, 8.657, 15.78], [0.917, 4.566, 19.276], [3.367, 6.741, 14.234], [9.87, 2.694, 15.567], [10.102, 5.856, 13.802]]}, "structure_after_r2SCAN": {"cell_angstrom": [10.5, 10.5, 28.0], "elements": "O O O Si O Si Si Si Si O O O Si O O Si O O Si O Si O O Si O Si O Si O Si O O O O O Si O O Si O Si O O O O O O Si O O O O O O O Si O Si Si Si Si O Si O O O O O Si O O O O Hf O Hf Hf O O O O O O O O O Hf Hf O O O Hf O Hf O O O O Hf O Hf O O O Hf O Hf Hf O O O O Hf Hf Hf O Hf Hf O Hf O O O Hf Hf Hf O O O Hf O Hf O O O O O O O O Hf O O O O O O O Mg O O Be O Mg O Be O Mg O Be Mg Be O Be O Be Mg Mg", "tags": "101001111001011111000011000010001111110101010010000100011110101101010100221221221222211121211122222122112111212212211112111122121221112121111222111111111111111111111111", "positions_angstrom": [[2.459, 5.49, 10.305], [8.64, 5.703, 7.362], [1.749, 9.838, 9.154], [5.654, 4.928, 6.552], [6.681, 10.021, 8.662], [5.411, 0.444, 8.611], [0.378, 4.053, 11.557], [1.889, 6.52, 11.52], [1.539, 4.817, 9.091], [6.353, 4.644, 7.999], [8.553, 8.902, 7.244], [1.316, 2.818, 11.937], [1.719, 0.686, 8.343], [9.465, 3.859, 12.326], [6.224, 5.793, 10.665], [9.484, 0.125, 10.99], [4.279, 9.818, 8.239], [0.541, 0.384, 11.384], [2.967, 1.622, 5.774], [2.766, 3.223, 5.463], [8.082, 9.222, 8.741], [2.188, 3.916, 7.832], [7.767, 7.771, 9.446], [1.632, 1.522, 11.013], [8.873, 7.211, 5.215], [7.969, 4.474, 8.209], [9.904, 9.843, 5.203], [2.728, 4.519, 6.416], [7.04, 3.544, 12.075], [0.227, 0.651, 5.744], [0.451, 7.987, 6.584], [4.494, 1.259, 5.28], [8.344, 1.892, 13.773], [9.196, 10.134, 9.477], [7.9, 4.118, 9.784], [3.879, 8.29, 8.685], [1.475, 1.866, 9.448], [5.911, 8.232, 11.172], [8.563, 2.838, 5.821], [5.353, 0.971, 10.16], [8.208, 5.837, 5.791], [3.31, 8.28, 10.222], [2.876, 1.287, 7.368], [4.969, 2.066, 12.854], [8.455, 3.114, 7.435], [5.592, 3.574, 5.687], [0.987, 7.753, 11.012], [9.53, 8.482, 6.03], [0.432, 0.506, 7.359], [6.58, 5.996, 5.744], [1.726, 0.815, 5.082], [0.244, 9.15, 13.85], [4.114, 5.325, 6.678], [0.811, 6.047, 8.371], [7.326, 1.817, 5.406], [6.298, 7.267, 9.969], [5.813, 2.377, 16.97], [4.652, 1.961, 11.261], [0.415, 8.604, 15.35], [1.43, 6.865, 7.119], [8.344, 2.639, 12.349], [1.761, 5.754, 5.968], [6.499, 4.214, 10.687], [0.305, 4.15, 9.95], [8.563, 4.352, 5.135], [1.862, 7.72, 15.346], [5.712, 1.647, 7.519], [5.226, 7.364, 8.738], [5.797, 2.002, 5.948], [7.62, 9.436, 14.194], [2.737, 7.598, 7.749], [9.898, 2.016, 5.44], [7.29, 2.425, 20.713], [8.763, 9.424, 22.098], [5.06, 3.42, 10.562], [8.765, 2.424, 22.098], [0.926, 7.674, 20.994], [3.75, 9.759, 16.382], [-0.441, 4.172, 22.465], [2.039, 5.924, 20.71], [5.898, 7.629, 18.875], [4.76, 5.926, 20.516], [7.618, 0.676, 22.526], [2.367, 4.174, 22.524], [7.288, 5.928, 20.714], [3.458, 0.761, 18.418], [4.492, 2.503, 18.484], [5.055, 2.343, 14.829], [-0.442, 7.675, 22.468], [6.206, 0.755, 15.133], [4.759, 9.425, 20.517], [4.705, 9.455, 18.288], [8.457, 2.845, 17.143], [7.344, 7.427, 17.332], [-0.487, 2.424, 20.51], [4.807, 0.674, 22.473], [2.041, 2.425, 20.709], [7.619, 7.677, 22.526], [3.513, 2.423, 22.1], [5.924, 0.682, 18.877], [6.176, 0.676, 21.002], [2.366, 0.675, 22.523], [5.678, 5.895, 17.004], [6.896, 7.371, 15.265], [6.178, 4.175, 21.0], [9.489, 7.929, 15.825], [4.345, 6.002, 18.462], [2.085, 0.71, 16.943], [-0.49, 9.423, 20.511], [5.97, 4.112, 18.874], [-0.489, 5.925, 20.511], [7.62, 4.177, 22.525], [7.371, 0.854, 17.25], [6.174, 7.676, 21.003], [0.928, 4.173, 20.994], [3.584, 7.695, 17.711], [-0.305, 6.166, 18.351], [1.768, 4.213, 15.965], [0.119, 4.062, 14.823], [3.51, 9.424, 22.101], [0.828, 7.673, 18.931], [8.324, 5.585, 17.38], [3.43, 4.198, 18.019], [5.652, 9.157, 14.999], [0.927, 0.675, 20.994], [8.764, 5.925, 22.097], [8.8, 0.636, 18.565], [4.808, 4.174, 22.47], [0.982, 5.652, 16.918], [3.511, 5.923, 22.1], [4.762, 2.424, 20.516], [6.907, 4.198, 17.039], [8.741, 0.605, 15.844], [3.176, 1.251, 11.3], [2.366, 7.674, 22.522], [0.822, 9.73, 16.505], [-0.442, 0.675, 22.465], [6.068, 4.085, 15.117], [8.895, 9.457, 11.908], [8.828, 7.874, 18.455], [-0.439, 2.274, 18.421], [2.038, 9.425, 20.71], [7.287, 9.426, 20.713], [4.806, 7.674, 22.475], [2.929, 6.961, 12.7], [8.979, 7.202, 13.359], [3.08, 5.279, 14.923], [0.896, 0.737, 18.758], [6.975, 9.258, 12.342], [0.834, 5.448, 12.272], [5.116, 9.521, 13.195], [1.801, 8.732, 10.161], [6.418, 9.394, 17.057], [5.149, 5.882, 15.088], [0.746, 2.289, 16.679], [8.32, 7.931, 14.628], [3.264, 2.182, 15.834], [-0.375, 9.41, 18.517], [8.668, 1.538, 11.204], [9.725, 8.507, 12.889], [4.149, 8.418, 11.986], [7.875, 0.473, 14.574], [4.238, 7.598, 15.074], [3.197, 8.168, 16.241], [0.263, 4.142, 18.902], [2.827, 6.849, 14.41], [9.628, 2.369, 15.349], [9.871, 5.519, 13.707]]}, "run_times": ["melt and quench of 2 cells with the learned potential PET-MAD, 64 runs (168 atoms): 2,767 to 6,503 s each on 4 vCPUs (AMD EPYC, Intel Xeon).", "r²SCAN relaxation, 128 runs (168 atoms): 121 to 727 s each on 16 vCPUs (AMD EPYC, Intel Xeon).", "HSE06 single point, 4 runs (168 atoms): 395 to 955 s each on 16 vCPUs (AMD EPYC, Intel Xeon)."]}